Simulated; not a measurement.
{"formula": "Cs3(B12H12)Br", "space_group": "R-3m", "property": "elastic stiffness", "method": {"name": "r²SCAN, from the stresses under strains of about 1% with the atoms relaxed, at 0 K", "program": "dft", "known_error": "In our tests of r²SCAN on semiconductors and insulators without moments, the bulk modulus was typically 6% from the measured one (167 crystals), and the shear modulus 4%, mostly too high (57)."}, "notes": ["The constants are the independent ones, in Voigt's notation, with x along a and y in the plane of a and b.", "The first three moduli are a polycrystal's, as Hill's means of Reuss's and Voigt's bounds, and they give the sound speeds and the Debye temperature. The hydrostatic bulk modulus is a single crystal's, in the limit of zero pressure. The minimum conductivity is Cahill's estimate of what vibrations alone would carry in the same solid fully disordered, at high temperature, and isn't the crystal's.", "An elastically stable crystal can still have unstable vibrations.", "The remaining notes are on the crystal's structure and ground state.", "The gap in r²SCAN is typically 20 to 30% too narrow, by our tests."], "values": {"bulk_modulus_GPa": 14.8, "shear_modulus_GPa": 9.4, "young_modulus_GPa": 23.3, "poisson_ratio": 0.24, "elastically_stable": true, "elastic_constants_GPa": {"C11": 26.9, "C12": 9.0, "C13": 9.7, "C33": 22.9, "C44": 11.3, "C14": -0.2}, "density_g_per_cm3": 2.74, "hydrostatic_bulk_modulus_GPa": 14.8, "bulk_modulus_bounds_GPa": [14.8, 14.8], "shear_modulus_bounds_GPa": [9.3, 9.5], "universal_anisotropy_index": 0.15, "bulk_over_shear_modulus": 1.57, "young_moduli_along_x_y_z_GPa": [21.7, 21.7, 17.7], "linear_compressibilities_along_x_y_z_per_TPa": [20.8, 20.8, 26.0], "longitudinal_sound_speed_km_per_s": 3.16, "transverse_sound_speed_km_per_s": 1.85, "mean_sound_speed_km_per_s": 2.06, "debye_temperature_K": 257, "minimum_lattice_thermal_conductivity_W_per_m_K": 0.68}, "structure": {"cell": {"a": 10.498, "c": 11.839}, "sites": [["Cs", "9d", 0.5, 0, 0.5], ["B", "18h", 0.0564, 0.9436, 0.3866], ["B", "18h", 0.0912, 0.9088, 0.5269], ["H", "18h", 0.0966, 0.9034, 0.3067], ["H", "18h", 0.1559, 0.8441, 0.5469], ["Br", "3a", 0, 0, 0]], "relaxed_in": "r²SCAN", "starting_structure": "a calculated one from the Materials Project"}, "ground_state": {"method": "r²SCAN", "program": "dft", "energy_above_hull_meV_per_atom": 0, "magnetic_order": "none"}, "run_times": {"this_property": ["r²SCAN relaxation in a fixed cell for the elastic constants, 5 runs (28 atoms, 54 k-points): from 6 s (1 step) to 12 s (4 steps) on 16 vCPUs (AMD EPYC), summing to 50 s."]}}